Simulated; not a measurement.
{"formula": "Sr10(PO4)6S", "space_group": "P-3", "property": "large polarons", "method": {"name": "r²SCAN, by Fröhlich's model and Feynman's solution of it, from the band masses, the Born charges and the vibrations at Γ", "program": "dft", "known_error": "In our tests on six simple semiconductors and halides, the electrons' coupling lay within 20% of the value that follows from measurements in five (listed by Devreese, arXiv:cond-mat/0004497) and was half of it in CuCl (whose measured phonon we took from memory), and holes, edges of d or f bands and compounds of Pb, Bi or Po weren't tested."}, "notes": ["Masses are in electron masses, at the polar phonons' energy from each band edge, and α is the Fröhlich coupling. The model leaves out short-range forces, which can trap a carrier whatever its α.", "The remaining notes are on the crystal's structure and ground state.", "The gap in r²SCAN is typically 20 to 30% too narrow, by our tests."], "caution": "Some of these results are doubtful; see the notes after them.", "structure": {"cell": {"a": 9.825, "c": 7.216}, "sites": [["Sr", "2d", "1/3", "2/3", 0.0192], ["Sr", "2d", "1/3", "2/3", 0.5212], ["Sr", "6g", 0.0133, 0.2584, 0.7583], ["P", "6g", 0.0299, 0.3993, 0.2527], ["O", "6g", 0.0661, 0.312, 0.4056], ["O", "6g", 0.0999, 0.3813, 0.0694], ["O", "6g", 0.1135, 0.5778, 0.2936], ["O", "6g", 0.1495, 0.6697, 0.7613], ["S", "1a", 0, 0, 0]], "relaxed_in": "r²SCAN", "starting_structure": "a measured one from the Crystallography Open Database"}, "values": {"electron_frohlich_coupling": 4.86, "electron_polaron_binding_meV": 206, "electron_polaron_mass_m_e": 3.2, "hole_frohlich_coupling": 15.6, "hole_polaron_binding_meV": null, "hole_polaron_mass_m_e": null, "mean_longitudinal_polar_phonon_meV": 40}, "ground_state": {"method": "r²SCAN", "program": "dft", "energy_above_hull_meV_per_atom": 0, "magnetic_order": "none"}, "notes_on_the_results": {"notes": ["ε∞ is 2.86 and ε₀ is 11.4, and 1/ε∞ − 1/ε₀, as a mean over directions, is 0.261. The longitudinal polar modes that screen most lie between 14 and 136 meV. One mean stands for them only roughly.", "Electrons, at Γ: the conductivity mass is 0.82, and α uses ⟨√m⟩² = 0.85. Summed over the polar modes, α is 4.86, and with a mean phonon of 39 meV the length √(ħ/2mω) is 10.7 Å. The polaron is bound by 206 meV, and its mass is 3.2.", "Holes, at Γ: the conductivity mass is 8.1, and α uses ⟨√m⟩² = 9.2, over 2 bands. Summed over the polar modes, α is 15.61, and with a mean phonon of 40 meV the length √(ħ/2mω) is 3.2 Å. The polaron is bound by 1150 meV, and its mass is 15000. With the band's anisotropy, the coupling is taken to add to the polaron's mass as α = 18.11 would in a round band. The bands' mixing, which is left out, would make the polaron heavier. By direction and band, the masses run from about 2.9 to 33 or more, so one mass stands for them only roughly. The polaron's binding and mass count as no value, since so strongly coupled a carrier may well trap itself and hop, which a large polaron's model doesn't describe."]}, "run_times": {"this_property": ["r²SCAN DFPT Γ-point phonons, permittivity and Born charges with their ground state (41 atoms, 18 k-points, further k-points of its own for the field's response): 2.3 min on 16 vCPUs (Intel Xeon).", "r²SCAN single point with band energies (41 atoms, 18 k-points, bands at 77 k-points): 27 s on 16 vCPUs (AMD EPYC).", "Together these used 44 vCPU-minutes."]}}